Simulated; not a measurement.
{"formula": "Ca2Ga2Ge", "space_group": "C2/m", "property": "orbital make-up of the electronic states", "method": {"name": "r²SCAN, with Löwdin's projections of the states", "program": "our DFT code", "known_error": "In our tests on 61 crystals, our DFT code and VASP agreed within 0.05 eV on a centre and 1 point on a share nine times in ten, but another choice of orbitals often changes a share by 10 to 60% of itself, and typically moves a centre by 0.1 eV, or by 0.3 for an early metal's d and 0.7 for a metal's p."}, "notes": ["Our DFT code projects the states on free atoms' orbitals, made orthogonal by Löwdin's method, and our own script averages over energy, so counts and shares are approximate.", "A shell's centre is the mean energy of the middle 80% of its filled states, over all its element's atoms, and its marks are the means around their 10% and 90% points. Its count includes its share of the bonds, so a formally empty shell has one too.", "Energies are from the Fermi level, and states are counted down to −17 eV. A shell may have gaps between its marks, so its centre is a mean and needn't be a level. Weight in a distant band can pull a mark far out, and the centre too.", "Densities of states are of both spins, and are converged to about 5%, except beside narrow peaks and in dips. Those at the Fermi level are averaged over about 0.1 eV, so beside a steep edge they take in its tail.", "The rest of the states lies in shells that aren't named, such as most elements' outer s, or in no orbital, as between the atoms. Most metals' empty p shells aren't projected on, so their neighbours' counts and shares take in part of that weight.", "The empty d shell of Ca is projected on for the shares, and not for the counts.", "The d shell of Ca is wide enough to take in part of the neighbours' states, so its weight at the Fermi level can be too high."], "structure": {"cell": {"a": 10.598, "b": 4.58, "c": 10.625, "beta": 117.14}, "sites": [["Ca", "4i", -0.0004, 0, 0.1758], ["Ca", "4i", 0.1834, 0, 0.6071], ["Ga", "4i", 0.3546, 0, 0.9496], ["Ga", "4i", 0.4764, 0, 0.6096], ["Ge", "4i", 0.2849, 0, 0.1591]], "relaxed_in": "r²SCAN", "starting_structure": "a calculated one from the Alexandria database"}, "values": {"filled_shells": {"Ga 4s": {"electrons_per_atom": 1.3, "centre_eV": -6.3, "lower_mark_eV": -9.5, "upper_mark_eV": -2.3}, "Ga 4p": {"electrons_per_atom": 2.6, "centre_eV": -2.56, "lower_mark_eV": -7.6, "upper_mark_eV": -0.6}, "Ge 4s": {"electrons_per_atom": 1.4, "centre_eV": -8.95, "lower_mark_eV": -10.9, "upper_mark_eV": -4.0}, "Ge 4p": {"electrons_per_atom": 3.2, "centre_eV": -3.33, "lower_mark_eV": -7.0, "upper_mark_eV": -1.2}}, "states_at_the_fermi_level_per_eV_per_atom": 0.27, "mean_states_per_eV_per_atom_in_ranges_from_the_fermi_level": {"−1.5 to 0 eV": 0.38, "−0.3 to 0 eV": 0.27, "0 to 0.3 eV": 0.43, "0 to 1.5 eV": 0.54}, "shares_at_the_fermi_level_percent": {"Ca 3d": 36, "Ga 4p": 33, "Ge 4p": 14, "Ga 4s": 6, "Ge 4s": 3, "the rest": 8}, "states_at_the_fermi_level_per_eV_per_atom_of_its_element": {"Ca 3d": 0.25, "Ga 4s": 0.042, "Ga 4p": 0.22, "Ge 4s": 0.04, "Ge 4p": 0.2}}, "ground_state": {"method": "r²SCAN", "program": "our DFT code", "energy_above_hull_meV_per_atom": 131, "magnetic_order": "none"}, "notes_on_the_results": {"notes": ["Within 1.5 eV of the Fermi level the density of states, per eV and atom and averaged over about 0.1 eV, is highest (0.65) at +1.40 eV. Within 1.5 eV of the Fermi level it is lowest (0.26) at −0.05 eV."]}, "run_times": {"this_property": ["Our DFT code, r²SCAN single point with density of states, 2 runs (10 atoms, 9×9×9 k-mesh, 16×16×16 k-mesh for the density of states): 65 s to 2.5 min each on 16 vCPUs.", "Of these, the runs added for the analysis of the shells (methods run: r²SCAN) used 17 vCPU-minutes.", "Of these, the runs added for the analysis of the Fermi level (methods run: r²SCAN) used 40 vCPU-minutes.", "A calculation may also rest on runs that weren't added for it."]}}